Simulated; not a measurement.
{"formula": "Ba6Co5O15", "space_group": "P1", "property": "band gap and magnetic moments under pressure", "method": {"name": "r²SCAN+U (U = 2.3 eV on Co), from cells of slightly less and more volume with the shape and atoms relaxed, at 0 K", "program": "dft", "known_error": "In our tests of r²SCAN on nine mostly stiff crystals without moments, the gap's dE/d ln V was on average 1.0 eV from the measured one and its dE/dP 7 meV per GPa, though a soft crystal's error per GPa can be many times that, and those tests say nothing of a magnet's slopes."}, "notes": ["The remaining notes are on the crystal's structure and ground state.", "In our tests on oxides, the gap in r²SCAN with a U missed measured ones by 0.5 eV on average, and was about as often too wide as too narrow.", "r²SCAN+U can choose the wrong magnetic order, or give one to a crystal that really has none.", "With a U, an order of the d orbitals can distort a crystal far more than it really does."], "caution": "The crystal's structure or ground state is in some doubt; see the notes after the results.", "values": {"gap_slope_with_pressure_meV_per_GPa": -19.7, "gap_slope_with_log_volume_eV": 2.09, "least_direct_gap_slope_with_log_volume_eV": 2.04, "log_moment_slope_with_log_volume": 0.61, "hydrostatic_bulk_modulus_GPa": 106}, "structure": {"cell": {"a": 7.148, "b": 7.154, "c": 7.165, "alpha": 88.57, "beta": 88.53, "gamma": 88.76}, "sites": [["Ba", "1a", 0, 0, 0], ["Ba", "1a", 0.1383, 0.5275, 0.828], ["Ba", "1a", 0.3252, 0.3468, 0.3227], ["Ba", "1a", 0.5048, 0.8163, 0.1841], ["Ba", "1a", 0.6724, 0.6724, 0.6533], ["Ba", "1a", 0.8539, 0.1763, 0.4682], ["Co", "1a", 0.0972, 0.7712, 0.4217], ["Co", "1a", 0.2932, 0.9701, 0.6183], ["Co", "1a", 0.494, 0.1763, 0.8335], ["Co", "1a", 0.7093, 0.3776, 0.0349], ["Co", "1a", 0.906, 0.5767, 0.2283], ["O", "1a", 0.0049, 0.5337, 0.4723], ["O", "1a", 0.0444, 0.8758, 0.6607], ["O", "1a", 0.1493, 0.6756, 0.1796], ["O", "1a", 0.1985, 0.0025, 0.3643], ["O", "1a", 0.2399, 0.2092, 0.6886], ["O", "1a", 0.332, 0.7164, 0.5279], ["O", "1a", 0.3769, 0.9314, 0.8645], ["O", "1a", 0.4608, 0.4182, 0.9513], ["O", "1a", 0.5334, 0.0404, 0.5674], ["O", "1a", 0.636, 0.1382, 0.0897], ["O", "1a", 0.6656, 0.4721, 0.2833], ["O", "1a", 0.7547, 0.302, 0.7925], ["O", "1a", 0.7977, 0.6291, 0.9906], ["O", "1a", 0.8598, 0.8204, 0.3293], ["O", "1a", 0.9627, 0.3383, 0.1267]], "relaxed_in": "r²SCAN+U (U = 2.3 eV on Co)", "starting_structure": "a guess, made by putting other elements into another crystal's structure, and relaxing or resizing it with learned potentials"}, "ground_state": {"method": "r²SCAN+U", "program": "dft", "energy_above_hull_meV_per_atom": 0, "band_gap_eV": 1.36, "magnetic_order": "ferrimagnetic", "kind_of_order_is_decided_in_this_method": false}, "notes_on_the_results": {"notes": ["With 2% less and more volume (steps of 0.02 in ln V), and the shape and atoms relaxed, in the same magnetic order, the pressure changes by +2.22 and −2.02 GPa, which is a bulk modulus of 106 GPa. Each 1% of volume changes a by 0.33%, b by 0.35% and c by 0.32%, and the angles too.", "The r²SCAN+U gap changes by −42 meV when squeezed and by +41 meV when stretched, so dE/d ln V is 2.09 eV and dE/dP is −19.7 meV per GPa.", "The least direct gap changes by −41 meV when squeezed and by +41 meV when stretched, so its dE/d ln V is 2.04 eV and its dE/dP is −19.3 meV per GPa.", "The integral of the spin density's size, which is 0.32 μB per atom, changes by −1.16% when squeezed and by +1.27% when stretched, so d ln m/d ln V is 0.61. The net moment doesn't change.", "The remaining notes are on the crystal's structure and ground state.", "The crystal's structure is within 0.1 Å of space group C2.", "The crystal's relaxation began in space group R32 with 26 atoms in the primitive cell, and didn't keep that symmetry.", "The magnetic order is undecided, since the lowest states are too close to rank with confidence.", "The gap depends on the order: in r²SCAN+U and on the same k-points, another state, with opposed spins and no net moment, has a gap that is 0.05 eV wider."]}, "run_times": {"this_property": ["r²SCAN+U relaxation in a fixed cell, 9 runs (26 atoms, 108 k-points, spin-polarised): from 2.6 min (1 step) to 14 min (5 steps) on 16 vCPUs (Intel Xeon), summing to 92 min.", "r²SCAN+U single point with band energies, 3 runs (26 atoms, 108 k-points, bands at 47 k-points, spin-polarised): 1.8 to 3.1 min each on 16 vCPUs (Intel Xeon), summing to 8.0 min.", "Together these used 27 vCPU-hours."]}}